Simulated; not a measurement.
{"formula": "CeIr2", "space_group": "Fd-3m", "property": "relaxed structure and ground state", "method": {"name": "r²SCANh", "program": "dft", "in_general": "The crystal is relaxed with density functional theory in a plane-wave PAW code, using r²SCANh, a hybrid of r²SCAN with a tenth of exact exchange, with spin. DFT starts from a learned potential's guess (PET-MAD or PET-OMat) where that lies near the starting structure, and from the starting structure too where the guess goes far. A few collinear magnetic orders are tried wherever a moment survives, and the relaxation keeps the starting symmetry unless such an order lowers it. All this is at 0 K, for perfectly ordered crystals, without zero-point energy, spin–orbit coupling, a Hubbard U or long-range dispersion forces. Here r²SCAN relaxes each crystal first and searches its magnetic orders. r²SCANh then relaxes it again on a coarser k-mesh, and its energy is corrected to the usual mesh by the change that r²SCAN shows between the two. That leaves an error of about 2 meV per atom in an insulator, and up to 20 in a metal. Where both functionals give a crystal no moments and a gap of over 0.15 eV, and r²SCAN shows that the coarser mesh displaces its structure, that is corrected in the same way.", "caveats": ["Elemental Ce has several states of the f electrons in r²SCANh, and we haven't checked that the lowest is found. So a formation energy is less sure than usual."]}, "notes": ["Ce's 4f electrons are in the valence. Functionals often place such levels poorly, and we haven't tested r²SCANh on them.", "r²SCANh began from r²SCAN's result, and ran on a coarser k-mesh. Its energy is corrected to the usual mesh by the change that r²SCAN shows between the two, which in a metal leaves it uncertain by 5 to 20 meV per atom.", "Elemental Ce has several states of the f electrons in r²SCANh, and we haven't checked that the lowest is found. So a formation energy is less sure than usual."], "structure": {"origin_choice": 2, "cell": {"a": 7.634}, "sites": [["Ce", "8a", 0.125, 0.125, 0.125], ["Ir", "16d", 0.5, 0.5, 0.5]], "relaxed_in": "r²SCANh", "starting_structure": "a calculated one from the Materials Project", "before_relaxation": {"space_group": "Fd-3m", "origin_choice": 2, "cell": {"a": 7.595}, "sites": [["Ce", "8a", 0.125, 0.125, 0.125], ["Ir", "16d", 0.5, 0.5, 0.5]]}}, "values": {"volume_Å3_per_atom": 18.54, "density_g_per_cm3": 15.66, "formation_energy_eV_per_atom": -0.89, "band_gap_eV": 0.0, "magnetic_order": "ferromagnetic", "net_spin_moment_μB_per_formula_unit": 0.91, "largest_atomic_spin_moment_μB": 0.98}, "notes_on_the_results": {"notes": ["Relaxed CeIr₂: space group Fd-3m, 6 atoms in the primitive cell, 18.54 Å³ per atom, 15.66 g/cm³", "Neighbours: Ce has 12 Ir at 3.17 Å and 4 Ce at 3.31 Å. Ir has 6 Ir at 2.70 Å and 6 Ce at 3.17 Å [icosahedron].", "Formation energy: −0.890 eV per atom, from double hcp Ce (space group P6_3/mmc, ferrimagnetic in the lowest state that our search found in r²SCANh; r²SCANh puts this form 228 meV per atom lower than fcc Ce) and fcc Ir (space group Fm-3m).", "Magnetism: ferromagnetic, with a net moment of 0.91 μB per formula unit (μ₀M = 0.192 T). The moments within atomic spheres, whose radii are about 0.4 of each atom's shortest bond and so grow with it, are Ce 0.98, Ir −0.06 μB. This order is the lowest that a search in r²SCAN found from six collinear starts. In r²SCAN itself, the state without moments lies 3.5 meV per Ce above parallel spins.", "The d or f electrons can settle in several states. Started with a U on them, they end 87 meV per atom lower than from the usual start, before r²SCANh moves any atom, and that state is given. The U itself isn't in the result.", "r²SCAN had relaxed the crystal to 18.18 Å³ per atom.", "Band gap (r²SCANh): none, so it is a metal."]}, "run_times": {"this_calculation": ["r²SCAN single point, 15 runs: from 5 s (6 atoms, 7×7×7 k-mesh, light settings) to 3.2 min (6 atoms, 7×7×7 k-mesh, spin-polarised, light settings) on 4 vCPUs, summing to 13 min.", "r²SCAN single point (12 atoms, 216 k-points, spin-polarised, light settings): 46 s on 16 vCPUs (AMD EPYC).", "r²SCAN relaxation, 3 runs (6 atoms, 7×7×7 k-mesh): from 17 s (4 steps) to 56 s (spin-polarised, 4 steps) on 4 vCPUs (AMD EPYC), summing to 97 s.", "r²SCANh single point, with its SCF unconverged (6 atoms, 5×5×5 k-mesh, spin-polarised): 21 s on 16 vCPUs (AMD EPYC).", "r²SCANh single point, 3 runs (6 atoms, 5×5×5 k-mesh): from 35 s to 50 s (both of those: spin-polarised) on 16 vCPUs, summing to 2.0 min.", "PBEsol+U single point, 2 runs (6 atoms, 3×3×3 k-mesh, spin-polarised): 3 to 6 s each on 4 vCPUs.", "PBEsol+U search for the lowest filling of the orbitals (6 atoms, 3×3×3 k-mesh, spin-polarised, light settings): 48 s on 4 vCPUs (Intel Xeon).", "r²SCANh relaxation (6 atoms, 5×5×5 k-mesh, spin-polarised, 5 steps): 3.0 min on 16 vCPUs (AMD EPYC).", "Together these used 2.7 vCPU-hours."]}}